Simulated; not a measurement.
{"formula": "BaIn8", "space_group": "I4/mmm", "property": "relaxed structure and formation energy", "method": {"name": "r²SCAN", "program": "dft", "known_error": "On alloys and other crystals with few anions or none in our tests, it missed measured formation enthalpies by 0.05 eV per atom and volumes by 1.5% on average. Its competing phases and elements may have used any of our builds. Put on one zero, their energies agreed within 0.13 meV per atom in nine of ten, but about one magnetic run in fifty ended in another state."}, "notes": ["A learned potential took the relaxation's first steps, and DFT finished it. No distortion of lower symmetry was looked for, except any that an order of spins or orbitals brings, so the crystal may be unstable against one.", "The hull is built from a list of measured and predicted phases of these elements, in the same method. Most of those were relaxed by a learned potential and then loosely by DFT, which in a few left the potential's cell as it was.", "The states at the Fermi level are averaged over about 0.1 eV.", "A label such as In1 counts that element's sites, in the structure's order.", "The formation energy is relative to bcc Ba and tetragonal In.", "Our list of phases has no other structure of this formula, so none was compared."], "values": {"formation_energy_eV_per_atom": -0.201, "energy_above_hull_meV_per_atom": 88, "cohesive_energy_eV_per_atom": 2.56, "band_gap_eV": 0.0, "states_at_fermi_level_per_eV_per_atom": 0.42, "unenhanced_sommerfeld_coefficient_mJ_per_K2_per_mol_of_atoms": 0.98, "density_g_per_cm3": 6.81, "volume_Å3_per_atom": 28.63, "magnetic_order": "none", "dimensions_of_bonding": 3, "is_polar": false, "nearest_neighbours_Å": {"In–In": 3.06, "Ba–In": 3.56}, "neighbours": {"Ba": "12 In (4 at 3.56 and 8 at 3.64 Å) [cuboctahedron]", "In1": "8 In (2 at 3.12, 2 at 3.23 and 4 at 3.54 Å) and 2 Ba at 3.64 Å", "In2": "11 In at 3.06 to 3.54 Å and 1 Ba at 3.56 Å [cuboctahedron]"}, "lowest_mixture_of_other_formulas": [{"formula": "BaIn7", "space_group": "P4/mmm", "share_of_atoms": 0.889, "formation_energy_eV_per_atom": -0.326, "structure_is_by_analogy": true}, {"formula": "In", "share_of_atoms": 0.111}], "energy_above_that_mixture_meV_per_atom": 88}, "structure": {"cell": {"a": 10.174, "c": 4.977}, "sites": [["Ba", "2a", 0, 0, 0], ["In", "8h", 0.3154, 0.3154, 0], ["In", "8i", 0.3497, 0, 0]], "relaxed_in": "r²SCAN", "before_relaxation": {"source": "a calculated one from the Alexandria database", "space_group": "I4/mmm", "cell": {"a": 10.357, "c": 4.899}, "sites": [["Ba", "2a", 0, 0, 0], ["In", "8h", 0.3184, 0.3184, 0], ["In", "8i", 0.3478, 0, 0]]}}, "notes_on_the_results": {"notes": ["The relaxed crystal is itself among the listed phases, one from Alexandria.", "No moments survive from a start with parallel spins."]}, "run_times": {"relaxation_and_ground_state": ["The learned potential PET-MAD, first guess at the structure, which DFT may not use (9 atoms): 14 s on 4 vCPUs (Intel Xeon).", "r²SCAN single point, 4 runs (9 atoms): from 8 s (160 k-points, light settings) to 16 s (160 k-points, spin-polarised, light settings) on 4 vCPUs, summing to 50 s.", "r²SCAN relaxation (9 atoms, 160 k-points, 5 steps): 17 s on 4 vCPUs (AMD EPYC).", "r²SCAN single point with band energies (9 atoms, 160 k-points, bands at 129 k-points): 12 s on 16 vCPUs (AMD EPYC).", "Together these used 8.6 vCPU-minutes."]}}